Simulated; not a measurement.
{"formula": "La4AsSeS2", "space_group": "P2/m", "property": "optical response and colour of a metal", "method": {"name": "r²SCAN+rVV10", "program": "dft", "known_error": "In our tests on 21 metals, its reflectance near 633 nm missed the measured one by 4 percentage points in the median, but by 19 to 28 in copper, TiN and AuAl₂, and in an earlier test by 38 in VN."}, "notes": ["The spectrum is that of independent particles, without local fields or spin–orbit coupling. The free electrons' damping isn't calculated, but taken as 0.1 eV. The transitions between bands are smeared by 0.1 eV, and their lifetimes, which would smooth peaks and dips, are left out.", "A reflectance is a flat surface's at normal incidence, and the colour is that of its mirror reflection in daylight. They and ε are means over polarisations. The film is free-standing and has that mean ε, and the sunlight is AM1.5G. The sphere is far smaller than the wavelength, and a value for a range is a mean over photon energy. The dip is the lowest clear local minimum from 390 to 750 nm, and its place is only rough.", "r²SCAN+rVV10 misplaces the f levels of La, so the transitions from or to them are unreliable.", "The lowest plasmon is taken as the first energy at which ε₁ rises through zero with an ε₂ under 2, or under 5 if that zero is sharp. The strongest peak of energy loss can lie far higher."], "values": {"unscreened_plasma_energy_of_free_electrons_eV": 3.87, "least_unscreened_plasma_energy_over_polarisations_eV": 3.63, "polarisation_of_plasmon_and_onset": "none, as they are those of the mean ε", "lowest_plasmon_eV": 1.85, "interband_onset_eV": null, "width_of_clear_window_above_plasmon_eV": 0.0, "reflectance_percent": {"450 nm": 24, "550 nm": 15, "633 nm": 9, "650 nm": 12}, "permittivity_at_633_nm": {"ε1": 1.1, "ε2": 1.6}, "dip_in_reflectance": {"wavelength_nm": 620, "reflectance_percent": 8}, "interband_ε2": {"0.5 eV": 40, "0.75 eV": 8.9, "1 eV": 3.6, "1.25 eV": 2.1, "1.5 eV": 1.4, "2 eV": 1.4, "3 eV": 4.2, "5 eV": 5.3}, "colour_CIELAB": {"L*": 45, "a*": -6, "b*": -18, "C*": 19}, "sunlight_absorbed_by_an_opaque_piece_percent": 50, "daylight_through_a_10_nm_film_percent": 76, "width_of_hyperbolic_range_eV": 0.0, "absorption_of_a_small_sphere_in_water_um2_per_um3": {"400 to 700 nm": 16, "700 to 1350 nm": 29}, "mean_interband_ε2_from_800_to_2500_nm": 7.3}, "structure": {"cell": {"a": 7.333, "b": 4.244, "c": 7.353, "beta": 109.44}, "sites": [["La", "2m", 0.2618, 0, 0.7589], ["La", "2n", 0.2577, 0.5, 0.248], ["As", "1a", 0, 0, 0], ["Se", "1f", 0, 0.5, 0.5], ["S", "1e", 0.5, 0.5, 0], ["S", "1g", 0.5, 0, 0.5]], "relaxed_in": "r²SCAN+rVV10", "starting_structure": "a calculated one from the Alexandria database"}, "ground_state": {"method": "r²SCAN+rVV10", "program": "dft", "energy_above_hull_meV_per_atom": 10, "magnetic_order": "none"}, "notes_on_the_results": {"notes": ["The free electrons' plasma energy is 3.87 eV (4.0 at 33° from c, 4.0 along b and 3.6 at 52° from a). With the transitions between bands, the lowest plasmon lies at 1.85 eV, where the mean ε₁ rises through zero and ε₂, with the free electrons' part, is 1.7.", "Up to 8 eV, the mean ε₂ of the transitions between bands has local peaks of 4.9 at 2.8 eV and 8.2 at 6.7 eV. It is already over 1 at 0.3 eV, the lowest energy that is looked at, so no onset is given. It is over 1 at the plasmon, so no clear window, in which it would stay under 1, opens there.", "At 633 nm, depending on the polarisation, the reflectance runs from 8 to 11%, a contrast of 3 points.", "Between 0.5 and 5 eV, a small sphere of it in water absorbs with its most prominent peak at 1.57 eV, where its cross-section for each volume is 99 μm² per μm³ and ε is −3.3 + 1.5i for the polarisation that absorbs most. The sphere's plasmon needs ε₁ near −3.5 and a small ε₂.", "From 6.81 eV to 6.89 eV, ε₁ is negative for one polarisation and positive for another. But to count as hyperbolic it has to be larger in size than ε₂ in both, and no such range is 0.05 eV wide. Within that stretch it comes nearest at 6.84 eV, where ε is −0.28 + 8.2i at 10° from a and 0.20 + 7.8i nearly perpendicular to the ab plane."]}, "run_times": {"this_property": ["r²SCAN+rVV10 single point with independent-particle optics (8 atoms, 250 k-points, 153 bands, k·p interpolation between the k-points): 49 s on 16 vCPUs (AMD EPYC)."]}}